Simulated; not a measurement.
{"formula": "SrPb", "space_group": "Cmcm", "property": "orbital make-up of the electronic states", "method": {"name": "r²SCAN, with Löwdin's projections of the states", "program": "our DFT code", "known_error": "In our tests on 61 crystals, our DFT code and VASP agreed within 0.05 eV on a centre and 1 point on a share nine times in ten, but another choice of orbitals often changes a share by 10 to 60% of itself, and typically moves a centre by 0.1 eV, or by 0.3 for an early metal's d and 0.7 for a metal's p."}, "notes": ["Our DFT code projects the states on free atoms' orbitals, made orthogonal by Löwdin's method, and our own script averages over energy, so counts and shares are approximate.", "A shell's centre is the mean energy of the middle 80% of its filled states, over all its element's atoms, and its marks are the means around their 10% and 90% points. Its count includes its share of the bonds, so a formally empty shell has one too.", "Energies are from the Fermi level, and states are counted down to −17 eV. A shell may have gaps between its marks, so its centre is a mean and needn't be a level. Weight in a distant band can pull a mark far out, and the centre too.", "Densities of states are of both spins, and are converged to about 5%, except beside narrow peaks and in dips. Those at the Fermi level are averaged over about 0.1 eV, so beside a steep edge they take in its tail.", "The rest of the states lies in shells that aren't named, such as most elements' outer s, or in no orbital, as between the atoms. Most metals' empty p shells aren't projected on, so their neighbours' counts and shares take in part of that weight.", "The empty d shell of Sr is projected on for the shares, and not for the counts.", "The d shell of Sr is wide enough to take in part of the neighbours' states, so its weight at the Fermi level can be too high.", "These states are calculated without spin–orbit coupling, which would split Pb 6p."], "caution": "The crystal's structure or ground state is in some doubt; see the notes after the results.", "values": {"filled_shells": {"Pb 6s": {"electrons_per_atom": 1.7, "centre_eV": -8.73, "lower_mark_eV": -10.2, "upper_mark_eV": -6.4}, "Pb 6p": {"electrons_per_atom": 3.5, "centre_eV": -1.96, "lower_mark_eV": -4.2, "upper_mark_eV": -0.9}}, "states_at_the_fermi_level_per_eV_per_atom": 0.34, "mean_states_per_eV_per_atom_in_ranges_from_the_fermi_level": {"−1.5 to 0 eV": 0.47, "−0.3 to 0 eV": 0.27, "0 to 0.3 eV": 0.54, "0 to 1.5 eV": 0.63}, "shares_at_the_fermi_level_percent": {"Sr 4d": 47, "Pb 6p": 40, "Pb 6s": 4, "the rest": 9}, "states_at_the_fermi_level_per_eV_per_atom_of_its_element": {"Sr 4d": 0.32, "Pb 6s": 0.03, "Pb 6p": 0.27}}, "structure": {"cell": {"a": 5.112, "b": 12.251, "c": 4.667}, "sites": [["Sr", "4c", 0, 0.1326, 0.25], ["Pb", "4c", 0, 0.4157, 0.25]], "relaxed_in": "r²SCAN", "starting_structure": "a measured one from the Crystallography Open Database"}, "ground_state": {"method": "r²SCAN", "program": "our DFT code", "energy_above_hull_meV_per_atom": 0, "magnetic_order": "none"}, "notes_on_the_results": {"notes": ["Within 1.5 eV of the Fermi level the density of states, per eV and atom and averaged over about 0.1 eV, is highest (1.17) at the lower end of that range. Within 1.5 eV of the Fermi level it is lowest (0.21) at −0.50 eV.", "The remaining notes are on the crystal's structure and ground state.", "Only estimates put some other structures of this formula higher, so one may still be lower. They rest partly on a stored DFT result in our DFT code's r²SCAN+rVV10, shifted by a fit to the scale of our DFT code's r²SCAN, and partly on a structure that a learned potential relaxed, and DFT didn't."]}, "run_times": {"this_property": ["Our DFT code, r²SCAN single point with density of states, 2 runs (4 atoms, 8×8×8 k-mesh, 14×14×14 k-mesh for the density of states): 8 to 12 s each on 16 vCPUs (AMD EPYC).", "Of these, the runs added for the analysis of the shells (methods run: r²SCAN) used 2.1 vCPU-minutes.", "Of these, the runs added for the analysis of the Fermi level (methods run: r²SCAN) used 3.2 vCPU-minutes.", "A calculation may also rest on runs that weren't added for it."]}}